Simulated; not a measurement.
{"material": "Pb(111) on PbF₂(110) (fluorite structure)", "family": "metal films on oxides and halides", "design": {"metal": "Pb(111)", "substrate": "PbF2(110)"}, "interface": "Pb(111) on PbF₂(110) (fluorite structure)", "metal_structure": "fcc", "model": "A clean film on a clean face, at 0 K. It is strained to a common cell with at least six of its atoms to a layer, and never to a smaller one or a multiple of that, even where the two lattices match, so it usually meets the face at many different sites. The work of adhesion is the work to part them, or twice the metal's surface energy if that is less. The contact angle follows from it by the Young–Dupré equation.", "method": "r²SCAN+rVV10 with PAW, in the DFT code. The learned potential PET-MAD searched for the face's reconstruction and the film's placing, and DFT relaxed the lowest that it found, with the ceramic's lower half held and the film's outer layers rigid. There is no dipole correction. Each material's crystal, the ceramic's surface energy and the metal's were calculated once beforehand, and aren't among this design's timed runs. The crystals are from the DFT code, and a surface energy whose method isn't given above is from the DFT code.", "check_against_measurements": {"summary": "The work of adhesion was compared with published wetting, mostly read at second hand (Harding 1970, Ogino 1973, Li 1992, Gladkikh 2015, and others). Nearly all is of liquid drops, whose works were divided by 0.78, the median ratio of the liquids' measured tensions to the calculated surface energies. On 46 pairs, changes were 0.73 J/m² off, against 0.84 for predicting none, but changes of substrate alone were no better than predicting none, and Fe, Co and Ni on silica came out about 1 J/m² too low. So the least change is supported only for a change of metal. A single contact angle, fitted to all pairs, does better, at 0.60. Pairs that reacted in the laboratory were left out, though some are allowed here, such as Ti on MgO. The angle was not scored, and the height and the barrier are unchecked. Three pairs that were found later, on Y₂O₃ and BaTiO₃, were missed by 0.4 to 0.6 J/m², and leave those figures nearly as they are. Only 16 of the listed crystals were compared, so the rest are unchecked, as are films of Sb, Bi and compounds.", "properties": {"work of adhesion": {"bar": "missed, with an error in a change of 0.73 J/m² where at most 0.45 was allowed, and 73% of signs right where 80% were needed", "least_change_taken_as_resolved": "0.8 J/m²"}}, "failed": {"a work of adhesion's change between two substrates": "an error in a change of 0.68 J/m², against a bar of 0.45 and 0.60 for predicting no change"}}, "warnings": ["There is no spin–orbit coupling, which weakens the bonds of metallic bismuth, and lowers the conduction edge of a compound of lead or bismuth."], "work_of_adhesion_J_per_m2": 0.31, "work_to_part_J_per_m2": 0.31, "work_to_part_before_sides_relax_J_per_m2": 0.36, "work_to_part_by_PET_MAD_J_per_m2": 0.16, "given_back_as_sides_relax_J_per_m2": {"film": 0.03, "ceramic": 0.02}, "contact_angle_degrees": 109, "metal_surface_energy_J_per_m2": 0.47, "ceramic_surface_energy_mean_of_both_faces_J_per_m2": null, "first_layer_above_highest_ceramic_atom_angstrom": 3.06, "first_layer_to_nearest_ceramic_atom": {"Pb–F": {"least_angstrom": 2.93, "mean_angstrom": 3.53, "film_atoms": 12, "film_atoms_near_the_least": 2, "near_means_within_angstrom": 0.35}, "Pb–Pb": {"least_angstrom": 3.46, "mean_angstrom": 3.84, "film_atoms": 12, "film_atoms_near_the_least": 7, "near_means_within_angstrom": 0.35}}, "in_the_top_angstrom_of_a_cell_of_the_bare_face": "1 Pb and 2 F", "area_angstrom2": 122.7, "film_principal_strains": [-0.0091, -0.0291], "angle_as_laid_between_film_shortest_in_plane_bond_and_face_shortest_repeat_degrees": 25.2, "k_mesh": [3, 2, 1], "electron_barrier_with_HSE06_edges_eV": 2.3, "ceramic_HSE06_gap_on_its_mesh_eV": 5.74, "barrier_range_over_the_middle_atoms_eV": 0.4, "barrier_definition": "The bulk's HSE06 conduction edge, lined up on the electrostatic potential at the slab's middle atoms, less the slab's r²SCAN+rVV10 Fermi level. The range is the span of those atoms' line-ups. That span is between single sites of a thin, relaxed slab, and isn't the mean's error. In 173 test designs the innermost atoms alone moved the mean by at most about 0.25 eV.", "crystals": ["PbF₂ is indexed in Fm-3m, with a = 5.891 Å, as DFT relaxed it. It started from the Crystallography Open Database's entry 9014557, which PET-MAD relaxed first."], "structure_relaxed_by_PET_MAD": {"cell_angstrom": [[-8.331, 5.891, 0.0], [-4.165, -11.781, 0.0], [0.0, 0.0, 29.27]], "elements": ["F", "F", "F", "F", "F", "Pb", "Pb", "Pb", "Pb", "Pb", "F", "F", "F", "F", "F", "F", "F", "F", "F", "F", "Pb", "Pb", "Pb", "Pb", "Pb", "F", "F", "F", "F", "F", "F", "F", "F", "F", "F", "Pb", "Pb", "Pb", "Pb", "Pb", "F", "F", "F", "F", "F", "F", "F", "F", "F", "F", "Pb", "Pb", "Pb", "Pb", "Pb", "F", "F", "F", "F", "F", "Pb", "Pb", "Pb", "Pb", "Pb", "Pb", "Pb", "Pb", "Pb", "Pb", "Pb", "Pb", "Pb", "Pb", "Pb", "Pb", "Pb", "Pb", "Pb", "Pb", "Pb", "Pb", "Pb", "Pb", "Pb", "Pb", "Pb", "Pb", "Pb", "Pb", "Pb", "Pb", "Pb", "Pb", "Pb", "Pb", "Pb", "Pb", "Pb", "Pb", "Pb", "Pb", "Pb", "Pb", "Pb", "Pb", "Pb", "Pb"], "positions_angstrom": [[-6.249, -4.524, 5.55], [-6.249, 1.367, 5.55], [-2.083, -4.524, 5.55], [-2.083, 1.367, 5.55], [-10.414, -4.524, 5.55], [-8.324, -5.891, 5.5], [-8.324, -0.001, 5.5], [-4.159, -5.891, 5.5], [-4.159, -0.001, 5.5], [-12.49, -5.891, 5.5], [-6.249, -1.369, 5.549], [-10.414, -7.26, 5.549], [-2.084, -1.369, 5.549], [-6.249, -7.26, 5.549], [-10.414, -1.369, 5.549], [-8.331, -1.473, 7.384], [-8.331, 4.418, 7.384], [-4.165, -1.473, 7.384], [-8.331, -7.363, 7.384], [-4.165, -7.363, 7.384], [-6.248, -2.945, 7.384], [-6.248, 2.945, 7.384], [-2.083, -2.945, 7.384], [-6.248, -8.836, 7.384], [-10.413, -2.945, 7.384], [-8.331, -4.418, 7.384], [-8.331, 1.473, 7.384], [-4.165, -4.418, 7.384], [-4.165, 1.473, 7.384], [-4.165, -10.309, 7.384], [-6.237, -4.4, 9.712], [-6.209, 1.483, 9.699], [-2.107, -4.401, 9.716], [-2.026, 1.515, 9.752], [-10.484, -4.38, 9.739], [-8.342, -5.877, 9.702], [-8.325, 0.014, 9.717], [-4.171, -5.901, 9.708], [-4.157, -0.005, 9.713], [-0.002, 0.003, 9.746], [-6.255, -1.486, 9.724], [-6.315, 4.385, 9.755], [-2.006, -1.513, 9.75], [-6.286, -7.361, 9.69], [-10.372, -1.486, 9.698], [-8.364, -1.466, 11.667], [-8.343, 4.524, 11.872], [-4.164, -1.558, 11.553], [-8.323, -7.417, 11.559], [-4.172, -7.509, 11.508], [-6.232, -2.949, 11.589], [-6.21, 2.911, 11.6], [-2.116, -2.977, 11.6], [-6.296, -8.786, 11.592], [-10.354, -2.902, 11.588], [-8.324, -4.319, 11.535], [-8.319, 1.62, 11.528], [-4.169, -4.403, 11.644], [-4.172, 1.538, 11.562], [-4.169, -10.425, 11.865], [-12.833, -9.24, 15.007], [-15.582, -7.243, 14.942], [-16.024, -10.722, 14.853], [-16.345, -14.149, 14.972], [-12.505, -5.837, 13.971], [-18.37, -5.31, 14.988], [-18.775, -8.717, 15.126], [-19.131, -12.165, 14.962], [-15.249, -3.878, 15.05], [-13.18, -12.636, 14.825], [-21.933, -10.23, 14.954], [-18.085, -1.833, 15.033], [-11.727, -7.617, 17.748], [-14.471, -5.69, 17.742], [-14.854, -9.108, 17.723], [-15.178, -12.541, 17.712], [-15.561, -15.995, 17.685], [-17.285, -3.713, 17.832], [-17.603, -7.118, 17.834], [-17.959, -10.585, 17.78], [-18.312, -14.011, 17.775], [-20.398, -5.177, 17.767], [-20.791, -8.603, 17.809], [-21.094, -12.029, 17.772], [-10.653, -6.071, 20.909], [-13.43, -4.108, 20.909], [-13.777, -7.544, 20.909], [-14.124, -10.98, 20.909], [-14.471, -14.416, 20.909], [-16.207, -2.144, 20.909], [-16.554, -5.58, 20.909], [-16.901, -9.016, 20.909], [-17.248, -12.453, 20.909], [-19.331, -3.617, 20.909], [-19.678, -7.053, 20.909], [-20.025, -10.489, 20.909], [-12.967, -9.344, 23.77], [-15.744, -7.38, 23.77], [-16.091, -10.816, 23.77], [-16.438, -14.253, 23.77], [-12.62, -5.908, 23.77], [-18.521, -5.417, 23.77], [-18.868, -8.853, 23.77], [-19.215, -12.289, 23.77], [-15.397, -3.944, 23.77], [-13.314, -12.78, 23.77], [-21.992, -10.326, 23.77], [-18.174, -1.98, 23.77]]}, "structure_relaxed_by_DFT": {"cell_angstrom": [[-8.331, 5.891, 0.0], [-4.165, -11.781, 0.0], [0.0, 0.0, 29.27]], "elements": ["F", "F", "F", "F", "F", "Pb", "Pb", "Pb", "Pb", "Pb", "F", "F", "F", "F", "F", "F", "F", "F", "F", "F", "Pb", "Pb", "Pb", "Pb", "Pb", "F", "F", "F", "F", "F", "F", "F", "F", "F", "F", "Pb", "Pb", "Pb", "Pb", "Pb", "F", "F", "F", "F", "F", "F", "F", "F", "F", "F", "Pb", "Pb", "Pb", "Pb", "Pb", "F", "F", "F", "F", "F", "Pb", "Pb", "Pb", "Pb", "Pb", "Pb", "Pb", "Pb", "Pb", "Pb", "Pb", "Pb", "Pb", "Pb", "Pb", "Pb", "Pb", "Pb", "Pb", "Pb", "Pb", "Pb", "Pb", "Pb", "Pb", "Pb", "Pb", "Pb", "Pb", "Pb", "Pb", "Pb", "Pb", "Pb", "Pb", "Pb", "Pb", "Pb", "Pb", "Pb", "Pb", "Pb", "Pb", "Pb", "Pb", "Pb", "Pb", "Pb"], "positions_angstrom": [[-6.249, -4.524, 5.55], [-6.249, 1.367, 5.55], [-2.083, -4.524, 5.55], [-2.083, 1.367, 5.55], [-10.414, -4.524, 5.55], [-8.324, -5.891, 5.5], [-8.324, -0.001, 5.5], [-4.159, -5.891, 5.5], [-4.159, -0.001, 5.5], [-12.49, -5.891, 5.5], [-6.249, -1.369, 5.549], [-10.414, -7.26, 5.549], [-2.084, -1.369, 5.549], [-6.249, -7.26, 5.549], [-10.414, -1.369, 5.549], [-8.331, -1.473, 7.384], [-8.331, 4.418, 7.384], [-4.165, -1.473, 7.384], [-8.331, -7.363, 7.384], [-4.165, -7.363, 7.384], [-6.248, -2.945, 7.384], [-6.248, 2.945, 7.384], [-2.083, -2.945, 7.384], [-6.248, -8.836, 7.384], [-10.413, -2.945, 7.384], [-8.331, -4.418, 7.384], [-8.331, 1.473, 7.384], [-4.165, -4.418, 7.384], [-4.165, 1.473, 7.384], [-4.165, -10.309, 7.384], [-6.253, -4.404, 9.657], [-6.221, 1.481, 9.667], [-2.098, -4.403, 9.669], [-2.049, 1.516, 9.703], [-10.453, -4.383, 9.686], [-8.341, -5.891, 9.695], [-8.329, 0.003, 9.687], [-4.168, -5.895, 9.685], [-4.155, 0.002, 9.704], [-0.001, -0.003, 9.775], [-6.241, -1.484, 9.663], [-6.28, 4.381, 9.693], [-2.05, -1.514, 9.693], [-6.273, -7.368, 9.662], [-10.396, -1.485, 9.659], [-8.339, -1.501, 11.556], [-8.339, 4.412, 11.655], [-4.162, -1.539, 11.529], [-8.328, -7.422, 11.525], [-4.162, -7.463, 11.49], [-6.246, -2.947, 11.52], [-6.239, 2.926, 11.546], [-2.088, -2.963, 11.545], [-6.266, -8.809, 11.547], [-10.396, -2.93, 11.537], [-8.33, -4.344, 11.513], [-8.327, 1.562, 11.495], [-4.178, -4.391, 11.558], [-4.158, 1.534, 11.534], [-4.159, -10.358, 11.71], [-12.89, -9.234, 14.814], [-15.69, -7.258, 14.776], [-16.065, -10.729, 14.693], [-16.405, -14.167, 14.799], [-12.564, -5.79, 14.325], [-18.467, -5.331, 14.802], [-18.836, -8.731, 14.979], [-19.154, -12.174, 14.78], [-15.36, -3.881, 14.879], [-13.256, -12.657, 14.708], [-21.938, -10.249, 14.811], [-18.122, -1.831, 14.882], [-11.808, -7.638, 17.539], [-14.521, -5.725, 17.509], [-14.922, -9.14, 17.508], [-15.241, -12.57, 17.489], [-15.633, -16.043, 17.495], [-17.333, -3.729, 17.602], [-17.671, -7.147, 17.621], [-18.004, -10.633, 17.573], [-18.359, -14.046, 17.562], [-20.466, -5.192, 17.539], [-20.851, -8.628, 17.617], [-21.141, -12.052, 17.581], [-10.595, -6.068, 20.602], [-13.372, -4.104, 20.602], [-13.719, -7.54, 20.602], [-14.066, -10.977, 20.602], [-14.413, -14.413, 20.602], [-16.149, -2.141, 20.602], [-16.496, -5.577, 20.602], [-16.843, -9.013, 20.602], [-17.19, -12.449, 20.602], [-19.273, -3.613, 20.602], [-19.62, -7.05, 20.602], [-19.967, -10.486, 20.602], [-12.909, -9.34, 23.462], [-15.686, -7.377, 23.462], [-16.033, -10.813, 23.462], [-16.38, -14.249, 23.462], [-12.562, -5.904, 23.462], [-18.463, -5.413, 23.462], [-18.81, -8.85, 23.462], [-19.157, -12.286, 23.462], [-15.339, -3.941, 23.462], [-13.256, -12.777, 23.462], [-21.934, -10.322, 23.462], [-18.116, -1.977, 23.462]]}, "notes_on_the_results": {"why_null": "Values of ceramic_surface_energy_mean_of_both_faces_J_per_m2 that aren't known to be sound are left out."}, "run_times": ["search of a film's placings with PET-MAD (108 atoms): 60 s on 16 vCPUs (AMD EPYC).", "r²SCAN+rVV10 relaxation of a slab, 5 runs (48 to 108 atoms): 48 to 520 s each on 16 vCPUs (AMD EPYC).", "r²SCAN+rVV10 relaxation of a joined cell (108 atoms): 250 s on 16 vCPUs (AMD EPYC).", "r²SCAN+rVV10 relaxation of a bare slab, 2 runs (60 atoms): 90 to 344 s each on 16 vCPUs (Intel Xeon).", "r²SCAN+rVV10 relaxation of a bare film in the DFT code, 2 runs (48 atoms): 105 to 226 s each on 16 vCPUs (AMD EPYC).", "r²SCAN+rVV10 single point of a crystal (3 atoms): 6 s on 16 vCPUs (Intel Xeon).", "HSE06 single point of a crystal (3 atoms): 10 s on 16 vCPUs (Intel Xeon).", "r²SCAN+rVV10 single point of a joined cell (108 atoms): 59 s on 16 vCPUs (AMD EPYC)."]}